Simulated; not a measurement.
{"formula": "Ir6Sn5B2", "space_group": "P-62m", "property": "surface energy and work function", "of": {"face": "(1 0 -1 1)", "terminations": ["half a plane of Sn, with Ir at 0.35 Å beneath it as cut", "half a plane of Sn, with Ir2SnB at 0.67 Å beneath it as cut"]}, "method": {"name": "r²SCAN on a slab", "program": "dft", "known_error": "In our r²SCAN tests, work functions were 0.2 eV too low on average and up to 0.7 (37 faces of 16 crystals), and five elements' mean surface energies within 21% of measurement; compounds' are untested."}, "notes": ["The surface stress is rough: in our test on one face of a metal, it went from 0.8 to 1.9 N/m with the mesh and the thickness.", "The cut leaves half of one plane on each side, and a face that ends in a whole plane can have very different values.", "The slab's two sides differ, so its energy and stress are their means, and any pair of numbers is in the order of the terminations.", "The slab is bare and stoichiometric. A learned potential (PET-OMat) chose its cut and starting positions, from which r²SCAN relaxed it, with its middle held. A reconstruction may have been missed, and no other thickness was tried.", "The values leave out spin–orbit coupling."], "structure": {"cell": {"a": 6.645, "c": 5.611}, "sites": [["Ir", "6i", 0.2536, 0, 0.2456], ["Sn", "2c", "1/3", "2/3", 0], ["Sn", "3g", 0.597, 0, 0.5], ["B", "1a", 0, 0, 0], ["B", "1b", 0, 0, 0.5]], "relaxed_in": "r²SCAN", "starting_structure": "a measured one from the Crystallography Open Database", "slab": {"atoms": 78, "thickness_A": 12.1, "surface_cell": {"a": 8.7, "b": 12.8, "gamma": 73.6}}}, "values": {"mean_surface_energy_J_per_m2": 1.62, "work_function_eV": [4.69, 4.61], "mean_tensile_surface_stress_averaged_over_directions_N_per_m": 2.0, "outer_atoms_move_out_from_slab_middle_A": [{"Sn": -0.3}, {"Sn": -0.14}]}, "ground_state": {"method": "r²SCAN", "program": "dft", "energy_above_hull_meV_per_atom": 0, "magnetic_order": "none"}, "notes_on_the_results": {"notes": ["The cut breaks 18.7 Ir–Sn (2.69 to 2.87 Å), 9.4 Ir–Ir (2.76 to 2.92 Å), 5.6 Ir–B (2.18 to 2.21 Å) and 1.9 Sn–B (2.68 Å) bonds per nm², besides 11.2 Sn–Sn (3.46 Å) contacts, for the two new faces together.", "Another cut of this face gives 1.59 J/m², as the mean of its two sides."]}, "run_times": {"this_property": ["The learned potential PET-OMat, first guess at the structure, which DFT may not use (13 atoms): 13 s on 4 vCPUs (AMD EPYC).", "The learned potential PET-OMat, screening and relaxations of candidate slabs, 3 runs (at most 112 atoms): from 94 s (1 face) to 4.5 min (12 faces) on 16 vCPUs (AMD EPYC), summing to 8.0 min.", "r²SCAN relaxation in a fixed cell, 5 runs (cell with vacuum): from 57 s (26 atoms, 42 k-points, 5 steps) to 4.6 min (78 atoms, 15 k-points, 6 steps) on 16 vCPUs (AMD EPYC), summing to 13 min.", "r²SCAN single point, 10 runs: from 30 s (13 atoms, 1,000 k-points) to 5.6 min (78 atoms, 35 k-points, cell with vacuum) on 16 vCPUs (AMD EPYC), summing to 22 min.", "Together these used 12 vCPU-hours.", "These runs were for 5 cuts of its faces together."]}}